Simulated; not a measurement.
{"material": "amorphous P₁₃Te₇₆Se₁₁", "nominal_atomic_percent": {"P": 13.0, "Se": 11.0, "Te": 76.0}, "how_its_cells_were_made": "A learned potential (a NEP) cooled 6 melts of about 100 atoms (starting temperature 1200 K) at 0.7 to 2.1 K/ps, under 0.3 GPa, and another, PET-MAD, annealed them. VASP, in r²SCAN+rVV10 without spin, then relaxed each glass's atoms and volume at 0 K. The melts were cooled under a load, which was chosen to bring six trial glasses near their measured densities. So fast a quench leaves more disorder than a real glass has, and the composition may really crystallise or unmix.", "cells": 6, "density": {"method": "The volume that VASP's r²SCAN+rVV10 gave after the learned potential's quench.", "known_error": "It was about 4% under the measured density in 32 chalcogenide glasses and films.", "g_per_cm3": 5.36}, "thermal_conductivity": {"method": "Calculated by the harmonic theory of Allen and Feldman, in r²SCAN+rVV10 without spin, by our plane-wave PAW DFT code. That relaxed each cell's atoms again at its volume, to 0.003 eV/Å, and found its force constants by perturbation theory, at 300 eV and Γ. They were interpolated to 4×4×4 wavevectors, with the long-ranged forces of the Born charges. Those forces are left out in cells 2, 3, 4, 5 and 6, where the filled and empty levels at that k-point, which may be a defect's, lie within 0.5 eV, and the levels there are smeared by 0.05 eV. A mode's diffusivity sums its couplings to the others by the heat flux, and we gave that sum's delta function a Gaussian's standard deviation of 0.27 to 0.29 meV, which is four spacings of the lower half of the modes. The modes have Bose–Einstein statistics, and the structure is frozen at every temperature. Anharmonicity, the long free paths of sound waves, any electrons' heat and a film's interfaces are left out.", "known_error": "It usually reads low, and it failed its check on changes. For about 35 chalcogenide glasses and films at room temperature, it gave a median of about 0.75 of the measured value, and 0.6 to 1.15 for eight in ten. Most bulk selenides read about 0.7, as did Ge₂Sb₂Te₅, the best-measured film, while one laboratory's films and two Te-rich glasses mostly read high. It followed the changes among bulk Ge–Ga–Se glasses, but among like tellurides it did worse than assuming none. Other temperatures are unchecked, and many such glasses soften or crystallise below 600 K.", "numerical_tests": "In tests on about ten chalcogenide cells, another k-point moved the value at 300 K by up to 4%, and the recommended 500 eV by about 1% at most. Leaving out the Born charges' forces lowered it by 2 to 6%. VASP's force constants, with our own sum, gave 7% more in one cell. Twice the atoms moved GeSe₂'s by −1 ± 3%.", "cautions": ["Some of these results are doubtful; see the notes after them."], "at_300_k_w_per_m_k": 0.138, "its_standard_error_over_the_cells": 0.003, "by_cell_at_300_k_w_per_m_k": {"1": 0.13, "2": 0.146, "3": 0.148, "4": 0.13, "5": 0.141, "6": 0.131}, "thermal_diffusivity_at_300_k_mm2_per_s": 0.117, "by_temperature_w_per_m_k": {"100 K": 0.131, "150 K": 0.135, "200 K": 0.136, "250 K": 0.137, "300 K": 0.138, "400 K": 0.138, "500 K": 0.138, "600 K": 0.138}, "notes_on_the_results": {"cautions": ["In cells 2, 3, 4 and 5, some interpolated modes away from Γ are imaginary, and are left out.", "Cell 4: It had an imaginary mode of 3.7 cm⁻¹ at Γ, and was pushed along that and relaxed again."]}}, "minimum_thermal_conductivity": {"method": "Cahill and Pohl's formula, for comparison, with the speeds of sound from Voigt's averages of VASP's r²SCAN+rVV10 elastic constants. For those a learned potential proposed how the ions follow a strain.", "known_error": "It reads high. For about 35 chalcogenides, the value at 300 K was a median 1.3 times the measured one, and 1.1 to 2.1 for eight in ten. Such cells' Young's moduli average about 14% under the measured ones, so the speeds are probably a little low.", "longitudinal_and_transverse_speeds_km_per_s": [2.2, 1.18], "at_300_k_w_per_m_k": 0.24, "at_high_temperature_w_per_m_k": 0.24}, "thermodynamics": {"method": "Our harmonic sums over the same r²SCAN+rVV10 modes of our DFT code, at constant volume.", "known_error": "They weren't checked against measurements. They leave out anharmonicity, expansion, the glass transition and the configurational entropy.", "heat_capacity_j_per_g_k": {"100 K": 0.179, "150 K": 0.2, "200 K": 0.21, "250 K": 0.215, "300 K": 0.219, "400 K": 0.222, "500 K": 0.224, "600 K": 0.225}, "vibrational_entropy_at_300_k_j_per_k_and_mole_of_atoms": 48.1, "zero_point_energy_mev_per_atom": 21.0}, "vibrations": {"method": "Our sums over the same harmonic r²SCAN+rVV10 modes and Allen–Feldman diffusivities of our DFT code, with the cells pooled. A participation ratio is 1 where all atoms share a mode's energy equally.", "known_error": "They weren't checked against measurements. In four cells of various glasses, VASP's wavenumbers agreed within about 5 cm⁻¹ (root mean square). So small a cell describes the lowest band poorly, and overstates a localised mode's participation ratio.", "columns": ["per cent of the modes", "their mean diffusivity in mm²/s", "per cent of the conductivity at 300 K", "their mean participation ratio at Γ", "per cent of the infrared intensity at Γ, by the Born charges of cell 1"], "by_wavenumber_per_cm": {"0 to 50": [24.9, 0.27, 59.4, 0.46, 9.4], "50 to 100": [33.1, 0.114, 33.0, 0.36, 26.9], "100 to 150": [18.1, 0.036, 5.6, 0.18, 33.9], "150 to 200": [12.4, 0.018, 1.9, 0.12, 8.8], "200 to 250": [1.6, 0.002, 0.0, 0.04, 1.4], "250 to 300": [2.3, 0.002, 0.0, 0.03, 3.3], "300 to 350": [3.0, 0.002, 0.0, 0.03, 10.0], "350 to 400": [2.6, 0.002, 0.0, 0.04, 5.3], "400 to 450": [1.8, 0.001, 0.0, 0.03, 0.7], "450 to 500": [0.2, 0.001, 0.0, 0.02, 0.4]}}, "notes_on_the_results": {"remarks": ["1 of the 6 melts showed Bragg peaks at first, and ended amorphous only when cooled again, faster."]}, "run_times": ["r²SCAN+rVV10 relaxation, perturbation theory with a field and Allen–Feldman sums in our DFT code (97 atoms): 1,134 s on 16 vCPUs (AMD EPYC).", "r²SCAN+rVV10 relaxation, perturbation theory and Allen–Feldman sums in our DFT code, 5 runs (97 to 103 atoms): 1,029 to 5,901 s each on 16 vCPUs (AMD EPYC)."]}